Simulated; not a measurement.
{"formula": "SrBO2(OH)", "space_group": "P2_1/c", "property": "band gap", "method": {"name": "HSE06, without phonons or spin–orbit coupling, but for the values that name the coupling", "program": "dft"}, "notes": ["Coordinates of k are in the reciprocal axes of the conventional cell."], "structure": {"cell": {"a": 3.905, "b": 9.877, "c": 8.044, "beta": 112.55}, "sites": [["Sr", "4e", 0.0755, 0.0139, 0.2747], ["H", "4e", 0.1775, 0.7334, 0.6147], ["B", "4e", 0.3107, 0.2467, 0.1004], ["O", "4e", 0.0159, 0.1707, 0.9715], ["O", "4e", 0.3149, 0.1166, 0.5874], ["O", "4e", 0.4469, 0.6708, 0.2652]], "relaxed_in": "r²SCAN", "starting_structure": "a guess, made by putting other elements into another crystal's structure, and relaxing or resizing it with learned potentials"}, "values": {"band_gap_eV": 6.23, "gap_type": "direct", "valence_top_at": "Γ", "conduction_bottom_at": "Γ", "least_direct_gap_eV": 6.23, "band_gap_with_spin_orbit_eV": 6.23}, "ground_state": {"method": "r²SCAN", "program": "dft", "energy_above_hull_meV_per_atom": 0, "band_gap_eV": 5.07, "magnetic_order": "none"}, "notes_on_the_results": {"notes": ["The valence bands are as high at a point near k = (0.17, 0, −0.34), to within 0.01 eV.", "Spin–orbit coupling doesn't change the gap in r²SCAN on this structure, and so is taken not to change HSE06's."], "on_the_method": {"known_error": "In our tests on 19 crystals other than halides to which it gave over 6 eV, HSE06 missed the measured gap, mostly an edge of absorption, by 0.65 eV on average, and was usually too narrow."}}, "run_times": {"this_property": ["HSE06 single point with band energies (24 atoms, 20 k-points, bands at 7 k-points): 11 s on 16 vCPUs (AMD EPYC).", "r²SCAN+SOC single point with band energies (24 atoms, 36 k-points, with a search for the band edges over many further k-points): 12 s on 16 vCPUs (AMD EPYC).", "Together these used 6.1 vCPU-minutes.", "Of these, the runs added for a study of the band edges with spin–orbit coupling (methods run: r²SCAN+SOC) used 3.2 vCPU-minutes.", "A calculation may also rest on runs that weren't added for it."]}}